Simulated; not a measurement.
{"property": "how strain changes a hop's barrier", "host": "monoclinic HfO2", "formula": "HfO2", "defect": "F on a site of O paired with a vacancy of O", "symbol": "F_O–v_O", "method": "Plane-wave PAW DFT, in a supercell of 144 sites with one k-point away from Γ, Gaussian smearing of 0.01 eV and no symmetry, at 0 K and without vibrations, dispersion or spin–orbit coupling. The starts are the lowest form and the highest saddle of the lowest path for long-range travel that a search with elastic bands had found in r²SCAN, without strain and with an older build. That path keeps the vacancy within 4.2 Å of the guest. r²SCAN relaxed the atoms to 0.005 eV/Å without strain, and to 0.01 at each strain of the series. The saddle, to twice those forces, came from a minimum-mode search that tested its curvature and order once but not its ends, and was mostly followed by relaxations across that mode and our own Newton steps along it. HSE06 and PBEsol each moved the atoms again, without strain. Each method has its own lattice and elastic constants, and its cutoff's middle is 570 eV in r²SCAN, 510 eV in HSE06 and 510 eV in PBEsol. Each relaxed cell was searched for lower electronic states. A strained one starts from the unstrained structure and magnetic order, so another form may come lower under strain. Dipoles come from the stress less the perfect supercell's, averaged over the defect's own symmetry. Charged formation energies have Kumagai and Oba's correction, with r²SCAN's static permittivity and its slope in the strain. Their dipoles take the band edge's own slope, in place of the program's estimated offset. A barrier is a plain difference of energies.", "known_error": "This kind missed its check against measurements. The main methods missed five measured migration volumes, all small, by 93% of their mean size on average. Only one was in a host with a gap, germanium, where r²SCAN has the right sign but over twice the size. No saddle's anisotropy was checked. A migration volume can depend on the supercell's size, mostly in oxides and Ge. In r²SCAN a larger supercell changed 13 of 77 migration volumes by over 10% and 0.5 Å³, with a median of 19% among those. Ten of them were among the 32 in oxides, and two among the five in Ge.", "definitions": "Strain and stress are positive in tension. The conventional cell's a lies along x and its b in the plane of x and y, and tensors are listed as xx, yy, zz, yz, xz and xy. The elastic dipole is minus the formation energy's slope in the strain, with the atoms' chemical potentials fixed. The relaxation volume is that energy's slope in the pressure, where 1 Å³ is 6.24 meV/GPa. It's the crystal's change of volume at a fixed number of sites. An atom's listed neighbours are only its nearest, and may leave out bonds that are over about a tenth longer. So these volumes and the series leave out the new site that a vacancy's atom may take elsewhere, which its formation volume and enthalpy would include. A charged defect's values depend on where its electrons go, and have the Fermi level tied to the valence band's top unless they name the conduction band. Where a strain splits either edge, dipoles and slopes take its mean. The barrier is the saddle's energy over the lowest form's, which needn't lie beside it, and leaves out the defect's formation. The migration dipole is the saddle's less the mean over the lowest form's orientations, and a positive migration volume means that pressure raises the barrier. Under biaxial strain the crystal is a film on the named plane with a free face, and under uniaxial stress a bar along the named direction with free sides, both by linear elasticity.", "notes": ["The guest and the vacancy have formal charges of one sign, so the pair may not stay together.", "Another form lay within 0.15 eV of the lowest, and could fall below it under strain.", "At the charge +3: In the search this pair lay above its separated parts at every Fermi level, so it isn't bound, and would last only while they can't move.", "This charge needn't be the stable one at a given Fermi level.", "Without strain, one such path runs only within one plane, or any equivalent one, and the search found none as low that spreads further."], "host_crystal": {"space_group": "P2_1/c", "a_b_c_Å": {"r²SCAN": [5.113, 5.182, 5.295], "HSE06": [5.127, 5.174, 5.302], "PBEsol": [5.096, 5.177, 5.271]}, "β_in_r²SCAN_degrees": 99.5, "volume_per_atom_Å3": {"r²SCAN": 11.53, "HSE06": 11.56, "PBEsol": 11.43}, "bulk_modulus_GPa": {"r²SCAN": 195, "HSE06": 209, "PBEsol": 185}, "elastic_constants_in_r²SCAN_GPa": {"C11": 346, "C12": 180, "C13": 97, "C15": 48, "C22": 431, "C23": 173, "C25": -9, "C33": 280, "C35": 8, "C44": 96, "C46": -11, "C55": 100, "C66": 142}, "band_gap_eV": {"r²SCAN": 4.59, "HSE06": 5.72, "PBEsol": 3.97}, "gap_under_pressure_meV_per_GPa": {"r²SCAN": 5.4, "HSE06": 0.4, "PBEsol": 9.3}}, "lowest_form": {"charge": 3, "net_spin_μB": 0, "structure_in_r²SCAN": {"point_group_within_0.1_Å": "1", "in_words": "One F has 3 Hf at 2.16 to 2.27 Å and 2 O at 2.48 to 2.52 Å, and lies on a site of O, which in the perfect crystal has 3 neighbours at a mean 2.08 Å. A site of O, which in the perfect crystal has 3 neighbours at a mean 2.08 Å, is empty, with 3 Hf at 2.27 to 2.31 Å from its middle. The host's other largest moves are O by 0.38 Å and O by 0.31 Å.", "nearest_atoms_Å": ["F -0.02 0.89 -1.80", "O 1.98 -1.31 2.59", "Hf 1.76 -0.30 -1.50", "Hf -1.34 2.44 -1.04", "Hf -0.86 0.13 -3.76", "Hf 1.31 -2.56 1.00", "Hf -1.92 0.29 1.49", "Hf 0.79 -0.14 3.84", "O -2.30 1.30 -2.68", "O 0.38 -1.54 -0.60", "O 0.85 -0.93 -3.31"]}, "Bader_charges_and_volumes_in_r²SCAN": "F -0.80 e and 11.1 Å³; the perfect host's Hf +2.73 e and 9.8 Å³; the perfect host's O -1.36 e and 12.4 Å³", "elastic_dipole_eV": {"r²SCAN": [-3.9, 5.0, 2.1, 0.1, 3.4, -6.5], "HSE06": [-3.3, 5.0, 4.6, 0.3, 3.3, -6.7], "PBEsol": [-4.5, 5.5, 0.7, 0.3, 3.7, -6.3]}, "relaxation_volume_Å3": {"r²SCAN": -0.8, "HSE06": 0.7, "PBEsol": -1.9}, "relaxation_volume_with_the_Fermi_level_at_the_conduction_band_Å3": {"r²SCAN": 1.8, "HSE06": 0.9, "PBEsol": 2.5}}, "hop": {"largest_moves_between_its_ends": "O by (-0.6, 2.3, -1.0) Å", "barrier_eV": {"r²SCAN": 1.43, "HSE06": 1.5, "PBEsol": 1.36}, "migration_dipole_eV": {"r²SCAN": [-1.4, -3.1, -4.0, 2.6, 1.9, -4.1], "HSE06": [-1.1, -2.7, -3.9, 2.9, 1.6, -4.6], "PBEsol": [-1.0, -3.6, -3.8, 2.5, 1.9, -3.9]}, "migration_volume_Å3": {"r²SCAN": -2.7, "HSE06": -2.2, "PBEsol": -2.7}, "slopes_of_the_barrier": {"meV_per_%_of_biaxial_strain": {"(0 0 1)": {"r²SCAN": 13, "HSE06": 7, "PBEsol": 16}}, "meV_per_%_of_strain_under_uniaxial_stress": {"[1 0 0]": {"r²SCAN": 8, "HSE06": 3, "PBEsol": 3}}}, "classical_rates_with_an_assumed_prefactor_of_1e13_per_s": {"at_400_°C": {"log10_of_hops_per_s": {"r²SCAN": 2.3, "HSE06": 1.8, "PBEsol": 2.8}, "factor_at_1_GPa_of_pressure": {"r²SCAN": 1.3, "HSE06": 1.3, "PBEsol": 1.3}, "range_of_the_methods_in_decades": 1.0}, "at_1000_°C": {"log10_of_hops_per_s": {"r²SCAN": 7.3, "HSE06": 7.1, "PBEsol": 7.6}, "factor_at_1_GPa_of_pressure": {"r²SCAN": 1.2, "HSE06": 1.1, "PBEsol": 1.2}, "range_of_the_methods_in_decades": 0.5}}}, "agreement_of_the_methods": "Each of the defect's volumes and slopes has 3 methods. Of the 6 that aren't close to zero, they differ on the sign of 1 (the volume of the lowest form), and their range is a median 66% of the largest size.", "series_in_r²SCAN": {"hydrostatic_pressure": {"volume_change_%": [-1.5, 0.0, 1.5], "pressure_GPa": [2.81, 0.0, -3.03], "lowest_form": {"mean_distance_from_F_to_its_3_nearest_Hf_Å": [2.188, 2.198, 2.21], "mean_distance_from_an_empty_site_of_O_to_its_neighbours_Å": [2.279, 2.29, 2.304]}, "barrier_eV": [1.38, 1.432, 1.475]}, "biaxial_strain_on_(0 0 1)": {"strain_%": [-2.0, -1.0, 0.0, 1.0, 2.0], "stress_GPa": [-8.93, -4.41, 0.0, 4.25, 8.31], "volume_change_per_unit_strain": 1.05, "lowest_form": {"mean_distance_from_F_to_its_3_nearest_Hf_Å": [2.181, 2.189, 2.198, 2.208, 2.219], "mean_distance_from_an_empty_site_of_O_to_its_neighbours_Å": [2.259, 2.274, 2.29, 2.305, 2.321]}, "barrier_eV": [1.359, 1.405, 1.432, 1.434, 1.416]}, "uniaxial_stress_along_[1 0 0]": {"strain_%": [-1.0, 0.0, 1.0], "stress_GPa": [-2.36, 0.0, 2.48], "volume_change_per_unit_strain": 0.52, "lowest_form": {"mean_distance_from_F_to_its_3_nearest_Hf_Å": [2.195, 2.198, 2.202], "mean_distance_from_an_empty_site_of_O_to_its_neighbours_Å": [2.287, 2.29, 2.293]}, "barrier_eV": [1.422, 1.432, 1.436]}}, "run_times": ["r²SCAN relaxation and search for lower states of the perfect supercell, in the DFT code (144 atoms): 178 s on 16 vCPUs (AMD EPYC).", "r²SCAN relaxation and search for lower states, in the DFT code (143 atoms): 202 s on 16 vCPUs (AMD EPYC).", "r²SCAN relaxations and searches for lower states under strain of the perfect supercell, in the DFT code, 3 runs (144 atoms): 237 to 475 s each on 16 vCPUs (AMD EPYC).", "r²SCAN relaxations and searches for lower states under strain, in the DFT code (143 atoms): 1,476 s on 16 vCPUs (AMD EPYC).", "r²SCAN saddle search and search for lower states, in the DFT code (143 atoms): 634 s on 16 vCPUs (AMD EPYC).", "r²SCAN saddle searches and searches for lower states under strain, in the DFT code (143 atoms): 1,528 s on 16 vCPUs (AMD EPYC).", "HSE06 relaxation and search for lower states of the perfect supercell, in the DFT code (144 atoms): 42 s on one H200.", "HSE06 relaxation and search for lower states, in the DFT code (143 atoms): 39 s on one H200.", "HSE06 saddle search and search for lower states, in the DFT code (143 atoms): 53 s on one H200.", "PBEsol relaxation and search for lower states of the perfect supercell, in the DFT code (144 atoms): 105 s on 8 vCPUs (AMD EPYC).", "PBEsol relaxation and search for lower states, in the DFT code (143 atoms): 198 s on 8 vCPUs (AMD EPYC).", "PBEsol saddle search and search for lower states, in the DFT code (143 atoms): 283 s on 8 vCPUs (AMD EPYC)."]}